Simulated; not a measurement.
{"formula": "MnInGaO4", "space_group": "Imma", "property": "band gap and magnetic moments under pressure", "method": {"name": "r²SCAN+U (U = 1.7 eV on Mn), from cells of slightly less and more volume with the shape and atoms relaxed, at 0 K", "program": "dft", "known_error": "In our tests of r²SCAN on nine mostly stiff crystals without moments, the gap's dE/d ln V was on average 1.0 eV from the measured one and its dE/dP 7 meV per GPa, though a soft crystal's error per GPa can be many times that, and those tests say nothing of a magnet's slopes."}, "notes": ["The remaining notes are on the crystal's structure and ground state.", "In our tests on oxides of divalent Mn or Ni, the gap in r²SCAN with a U was mostly too narrow, by up to 1.8 eV.", "r²SCAN+U can choose the wrong magnetic order, or give one to a crystal that really has none."], "values": {"gap_slope_with_pressure_meV_per_GPa": 11.5, "gap_slope_with_log_volume_eV": -2.03, "least_direct_gap_slope_with_log_volume_eV": -2.03, "log_moment_slope_with_log_volume": 0.09, "hydrostatic_bulk_modulus_GPa": 175}, "structure": {"cell": {"a": 6.041, "b": 6.292, "c": 8.705}, "sites": [["Mn", "4c", 0.25, 0.25, 0.25], ["In", "4a", 0, 0, 0], ["Ga", "4e", 0, 0.25, 0.633], ["O", "8h", 0, -0.001, 0.2484], ["O", "8i", 0.2494, 0.25, 0.9986]], "relaxed_in": "r²SCAN+U (U = 1.7 eV on Mn)", "starting_structure": "a calculated one from the Alexandria database"}, "ground_state": {"method": "r²SCAN+U", "program": "dft", "energy_above_hull_meV_per_atom": 52, "band_gap_eV": 0.52, "magnetic_order": "antiferromagnetic"}, "notes_on_the_results": {"notes": ["With 2% less and more volume (steps of 0.02 in ln V), and the shape and atoms relaxed, in the same magnetic order, the pressure changes by +3.66 and −3.35 GPa, which is a bulk modulus of 175 GPa. Each 1% of volume changes a by 0.39%, b by 0.29% and c by 0.33%.", "The r²SCAN+U gap changes by +41 meV when squeezed and by −40 meV when stretched, so dE/d ln V is −2.03 eV and dE/dP is 11.5 meV per GPa.", "The gap stays direct, so the least direct gap has nearly the same slope.", "The integral of the spin density's size, which is 0.69 μB per atom, changes by −0.17% when squeezed and by +0.17% when stretched, so d ln m/d ln V is 0.09."]}, "run_times": {"this_property": ["r²SCAN+U relaxation in a fixed cell, 6 runs (28 atoms, 120 k-points, spin-polarised): from 22 s (1 step) to 44 s (4 steps) on 16 vCPUs (AMD EPYC), summing to 3.2 min.", "r²SCAN+U single point with band energies, 3 runs (28 atoms, 120 k-points, bands at 47 k-points, spin-polarised): 23 to 32 s each on 16 vCPUs (AMD EPYC), summing to 84 s.", "Together these used 74 vCPU-minutes."]}}